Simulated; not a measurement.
{"formula": "SnSbSe", "space_group": "R-3m", "property": "Mössbauer parameters", "of": {"nucleus": "119Sn"}, "method": {"name": "r²SCAN+rVV10", "program": "dft", "known_error": "In our tests its isomer shifts missed 27 measured ones by 0.12 mm/s on average, and its splittings were typically a quarter off, and too large for tin(II)."}, "notes": ["The parameters are for atoms at rest. Velocities are for the γ ray of 23.87 keV. The splitting has the sign of eQVzz, for the excited level's tabulated quadrupole moment Q of −132 mb (Stone, IAEA, INDC(NDS)-0833, 2021).", "The isomer shift is against CaSnO₃ or SnO₂, from the density at the nucleus by a straight line that is fitted to the measured shifts of 27 sites. How well it ranks similar crystals hasn't been tested.", "Spin–orbit coupling is left out, which can move the gradients at and beside Sn and Sb. In our tests it moved some heavy elements' by next to nothing, and Bi's in Bi₂Se₃ by over half.", "The remaining notes are on the crystal's structure and ground state.", "The ground state's two gaps alone don't show whether spin–orbit coupling has inverted the bands."], "caution": "The crystal's structure or ground state is in some doubt; see the notes after the results.", "values": {"sites": {"Sn": {"isomer_shift_mm_per_s": 2.94, "quadrupole_splitting_mm_per_s": 0.59, "Vzz_1e21_V_per_m2": -7.1, "asymmetry": 0, "Vzz_axis": "along c"}}}, "structure": {"cell": {"a": 4.16, "c": 35.794}, "sites": [["Sn", "6c", 0, 0, 0.0863], ["Sb", "6c", 0, 0, 0.3555], ["Se", "6c", 0, 0, 0.2092]], "relaxed_in": "r²SCAN+rVV10", "starting_structure": "a calculated one from the Alexandria database"}, "ground_state": {"method": "r²SCAN+rVV10", "program": "dft", "energy_above_hull_meV_per_atom": 57, "magnetic_order": "none"}, "notes_on_the_results": {"notes": ["By Löwdin's projections, Sn's valence shell holds 1.72 s and 2.01 p electrons, of which the p orbital along the axis of Vzz holds 0.74 electrons, and the two across it 0.63 each on average. These counts move charge from anions to cations, so they compare only between sites with like neighbours, and to about 0.03 electron. In our tests an imbalance of under 0.2 electron followed the gradient poorly. In a few test crystals an s electron was worth about +3.6 mm/s of shift, and a p electron −0.4.", "The remaining notes are on the crystal's structure and ground state.", "In r²SCAN+rVV10, a gap as narrow as this crystal's is often half the real one, or less."]}, "run_times": {"this_property": ["r²SCAN+rVV10 single point with electric field gradients (6 atoms, 338 k-points): 15 s on 4 vCPUs (AMD EPYC).", "r²SCAN+rVV10 single point (6 atoms, 338 k-points): 20 s on 4 vCPUs (AMD EPYC).", "Together these used 2.3 vCPU-minutes."]}}